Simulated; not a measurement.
{"formula": "Ca4ScMg5", "space_group": "P4/mmm", "property": "relaxed structure and formation energy", "method": {"name": "r²SCAN", "program": "dft", "known_error": "On alloys and other crystals with few anions or none in our tests, it missed measured formation enthalpies by 0.05 eV per atom and volumes by 1.5% on average. Its competing phases and elements may have used any of our builds. Put on one zero, their energies agreed within 0.13 meV per atom in nine of ten, but about one magnetic run in fifty ended in another state."}, "notes": ["A learned potential took the relaxation's first steps, and DFT finished it. No distortion of lower symmetry was looked for, except any that an order of spins or orbitals brings, so the crystal may be unstable against one.", "The hull is built from a list of measured and predicted phases of these elements, in the same method. Most of those were relaxed by a learned potential and then loosely by DFT, which in a few left the potential's cell as it was.", "In our tests the cohesive energies of 22 transition metals missed by 0.4 eV per atom on average, and a compound carries its elements' errors in proportion.", "The states at the Fermi level are averaged over about 0.1 eV.", "A label such as Ca1 counts that element's sites, in the structure's order.", "The formation energy is relative to fcc Ca, hcp Sc (ferromagnetic in r²SCAN, unlike the real metal; the moments lower that metal by about 40 meV per Sc atom) and hcp Mg.", "Our list of phases has no other structure of this formula, so none was compared."], "caution": "Some of these results are doubtful; see the notes after them.", "values": {"formation_energy_eV_per_atom": -0.059, "energy_above_hull_meV_per_atom": 40, "cohesive_energy_eV_per_atom": 2.15, "band_gap_eV": 0.0, "states_at_fermi_level_per_eV_per_atom": 0.77, "unenhanced_sommerfeld_coefficient_mJ_per_K2_per_mol_of_atoms": 1.81, "density_g_per_cm3": 1.84, "volume_Å3_per_atom": 29.53, "magnetic_order": "ferromagnetic", "kind_of_order_is_decided_in_this_method": false, "net_moment_μB_per_formula_unit": 0.25, "dimensions_of_bonding": 3, "is_polar": false, "nearest_neighbours_Å": {"Sc–Mg": 3.17, "Ca–Mg": 3.42}, "neighbours": {"Ca1": "8 Mg at 3.44 Å, 1 Sc at 3.76 Å and 4 Ca at 3.83 Å", "Ca2": "8 Mg (4 at 3.42 and 4 at 3.43 Å) and 4 Ca at 3.83 Å", "Sc": "8 Mg at 3.17 Å and 2 Ca at 3.76 Å", "Mg1": "8 Ca at 3.43 Å", "Mg2": "4 Sc at 3.17 Å, 1 Mg at 3.29 Å and 4 Ca at 3.44 Å", "Mg3": "8 Ca (4 at 3.42 and 4 at 3.44 Å)"}, "shortest_distances_of_other_pairs_Å": {"Sc–Sc": 3.83}, "lowest_mixture_of_other_formulas": [{"formula": "CaMg2", "space_group": "P6_3/mmc", "share_of_atoms": 0.75, "formation_energy_eV_per_atom": -0.131, "structure_is_from": "the Materials Project"}, {"formula": "Ca", "share_of_atoms": 0.15}, {"formula": "Sc", "share_of_atoms": 0.1}], "energy_above_that_mixture_meV_per_atom": 40}, "structure": {"cell": {"a": 3.83, "c": 20.136}, "sites": [["Ca", "2g", 0, 0, 0.1867], ["Ca", "2g", 0, 0, 0.3958], ["Sc", "1a", 0, 0, 0], ["Mg", "1d", 0.5, 0.5, 0.5], ["Mg", "2h", 0.5, 0.5, 0.0817], ["Mg", "2h", 0.5, 0.5, 0.2918]], "relaxed_in": "r²SCAN", "before_relaxation": {"source": "a calculated one from the Alexandria database", "space_group": "P4/mmm", "cell": {"a": 3.829, "c": 20.017}, "sites": [["Ca", "2g", 0, 0, 0.1865], ["Ca", "2g", 0, 0, 0.3954], ["Sc", "1a", 0, 0, 0], ["Mg", "1d", 0.5, 0.5, 0.5], ["Mg", "2h", 0.5, 0.5, 0.082], ["Mg", "2h", 0.5, 0.5, 0.2913]]}}, "notes_on_the_results": {"notes": ["Another state ties with parallel spins, which are shown by convention.", "The magnetic order is undecided, since the lowest states are too close to rank with confidence. DFT often gives a metal weak moments that the real one lacks, so this one's may not be real."]}, "run_times": {"relaxation_and_ground_state": ["The learned potential PET-MAD, first guess at the structure, which DFT may not use (10 atoms): 16 s on 4 vCPUs (AMD EPYC).", "r²SCAN single point, 7 runs (10 atoms): from 9 s (128 k-points, light settings) to 35 s (162 k-points, spin-polarised, light settings) on 4 vCPUs (AMD EPYC), summing to 2.5 min.", "r²SCAN single point, 8 runs (spin-polarised): from 9 s (20 atoms, 64 k-points, light settings) to 37 s (20 atoms, 162 k-points) on 16 vCPUs (AMD EPYC), summing to 2.3 min.", "r²SCAN relaxation (10 atoms, 128 k-points, spin-polarised, 5 steps): 18 s on 16 vCPUs (AMD EPYC).", "r²SCAN single point with band energies (10 atoms, 324 k-points, bands at 96 k-points, spin-polarised): 19 s on 16 vCPUs (AMD EPYC).", "Together these used 58 vCPU-minutes."]}}